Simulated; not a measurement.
{"formula": "Si3N4", "space_group": "P6_3/m", "property": "point defect", "of": {"defect": "Mg on Si's site"}, "method": {"name": "r²SCAN supercell at one k-point, searched from several starting structures in PBEsol, corrected for its size, and set against HSE06's band edges, with the energies of the states that are stable or nearly so from a larger supercell of 168 atoms", "program": "VASP 6.6.1, with our DFT code for the band edges and the permittivity, and pydefect 0.10.1 for the correction", "known_error": "This sort of defect wasn't checked systematically, but donors' levels deeper than 0.1 eV were 0.4 eV from measured ones on average, and anion vacancies' 0.6 eV; formation energies were 0.5 eV off for Schottky and Frenkel pairs, nearly all in halides, and a like calculation of neutral oxygen vacancies was 0.8 eV off; those tests had no larger supercell."}, "notes": ["Each charge's spin was chosen at a k-point that splits degenerate levels, and in PBEsol unless another came close there, so a higher one may be the true one. Only the nearest neighbours are listed, so longer bonds may be left out. HSE06 often makes so wide a gap too narrow, by a few tenths of an eV or, in the widest, by over 2 eV, so levels may lie further from one edge or both than is given, and one just inside the true gap may be missed. The edges' error also passes into the formation energies of charged states, and of those with a shallow or localised carrier.", "The remaining notes are on the crystal's structure and ground state.", "The gap in r²SCAN is typically 20 to 30% too narrow, by our tests."], "caution": "Some of these results are doubtful; see the notes after them.", "structure": {"cell": {"a": 7.606, "c": 2.906}, "sites": [["Si", "6h", 0.1755, 0.4061, 0.25], ["N", "2c", "1/3", "2/3", 0.25], ["N", "6h", 0.3303, 0.2991, 0.25]], "relaxed_in": "r²SCAN", "starting_structure": "a measured one from the Crystallography Open Database"}, "values": {"host_band_gap_eV": 5.77, "stable_charges": [0, -1, -2], "further_charges_may_be_stable": true, "transition_levels": [{"charges": "0/-1", "above_valence_band_eV": null, "below_conduction_band_eV": null}, {"charges": "-1/-2", "above_valence_band_eV": 1.61, "below_conduction_band_eV": 4.15}], "formation_energy_with_fermi_level_at_valence_band_top_eV": {"0": null, "-1": 6.01, "-2": 7.63}, "formation_energy_with_fermi_level_in_mid_gap_eV": 1.86, "growth_for_these_energies": {"favours_the_defect": "most", "chemical_potentials_from_elements_at_0_K_eV": {"Mg": -1.8, "Si": -1.62}, "in_equilibrium_with": ["N₂ gas at 1000 K and 1 bar", "solid MgSiN₂ from the Materials Project"]}, "unpaired_electrons": {"0": 2, "-1": 1, "-2": 0}, "capture_of_a_carrier": {"charge_before": -1, "captures": "electron", "zero_phonon_line_eV": 4.15, "relaxation_energy_eV": 0.82, "mean_phonon_energy_meV": 93, "huang_rhys_factor": 8.9, "classical_barrier_to_nonradiative_capture_eV": 3.37, "emission_peak_if_radiative_eV": 3.33, "emission_width_at_300_K_eV": 0.67}}, "ground_state": {"method": "r²SCAN", "program": "our DFT code", "energy_above_hull_meV_per_atom": 0, "magnetic_order": "none"}, "notes_on_the_results": {"notes": ["Charges from 0 to −2 were calculated, in a supercell of 84 atoms whose images lie 9.6 Å apart. There, at one mean-value k-point, away from Γ, VASP relaxed 14 defect structures with PBEsol, and then, with r²SCAN, the best at each charge that the defect held. A relaxation stops, often at its first step in the second functional, once it is predicted to gain under 4 meV more in the first or 8 meV in the second, and that gain is counted. One that runs out of steps may have up to 50 meV left. The size correction (after Kumagai and Oba) uses a static permittivity of 7.7.", "Aligned by the mean electrostatic potential, HSE06's valence-band top lies 0.68 eV below r²SCAN's, and its conduction-band bottom 0.11 eV above r²SCAN's, whose gap is 4.98 eV with the supercell's settings. Unless it is said below, a deep level stays put while those edges move, so its depth changes by that edge's shift.", "With r²SCAN, VASP also relaxed the states that are stable or nearly so in a larger supercell, of 168 atoms whose images lie 13.2 Å apart, and corrected them likewise. That changed their energies by −0.11 eV at 0, 0.00 eV at −1 and 0.00 eV at −2. The results include those changes, while the structures, the relaxation that follows a capture and any other state's energy are the first cell's. Counting from the valence-band top, the first cell alone gave (0/−1) at 0.85 eV; (−1/−2) at 1.61 eV. Not all of that is settled. A still larger cell might move (0/−1) by up to as much again, either way.", "It isn't clear whether one of its orbitals shifts with a band edge from r²SCAN to HSE06, which leaves its acceptor level (between 0.27 and 0.95 eV above the valence-band top) unsettled.", "At a charge of −2, it has 4 N at 1.94 Å, where Si had 4 N at 1.73 Å. At a charge of −1, with one unpaired electron and 61% of the atoms' spin on one N, it has 4 N at 1.92 to 2.00 Å, where Si had 4 N at 1.73 Å. At a charge of 0, with two unpaired electrons and 43% of the atoms' spin on two N, it has 4 N at 1.92 to 1.98 Å, where Si had 4 N at 1.73 Å.", "At a charge of −1 the defect can capture an electron from the conduction-band bottom, which frees 4.15 eV. The atoms then move, by 1.0 amu^½ Å in mass-weighted distance, and give 0.82 eV to phonons, so the emission peaks at 3.33 eV. Of that relaxation, 0.24 eV is the correction for the cell's size, mostly for the ions' polarisation beyond it. The motion and its forces are only those within the cell. By the forces that set off that motion, the phonons' mean energy is 93 meV, and so the Huang–Rhys factor is 8.9. That makes the band 0.65 eV wide at half its height in the cold, and 0.67 eV at 300 K. The two states' parabolas cross 3.4 eV up, which is the classical barrier to capture without light. Any error in HSE06's gap passes into these energies. Stiff modes rule the phonons' mean energy, so the Huang–Rhys factor is a lower bound. The electron is taken from its band's edge, though by this method it first traps itself in this crystal, by perhaps 0.28 eV, which would lower the zero-phonon line by as much. In our tests in GaN, this method's emission peaks were 0.15 to 0.9 eV too low.", "No run was made at a positive charge, since the search stops where PBEsol shows no level of the defect's own for more holes, so such a state isn't ruled out.", "These numbers aren't settled, and are only for information. With the Fermi level at the valence-band top, the formation energy came out at 5.06 eV at a charge of 0. Counted from the valence-band top, the runs put the level (0/−1) at 0.95 eV.", "N₂ is taken as no richer than at 1000 K and 1 bar, and all else is at 0 K. With the Fermi level less than 1.96 eV below the conduction-band bottom its energy is below zero, so it would form until it had pushed the Fermi level back.", "The functionals r²SCAN, HSE06 and DD-RSH-CAM agree that this defect can turn negative (an acceptor level), and that it is stable at a charge of 0, −1 and −2. A level counts here however deep it is, and needn't dope the crystal. Further charges may be stable in each. Of the levels that can be compared, (0/−1) differs most: HSE06 and DD-RSH-CAM put it 12% and 21% of the way up their gaps, and differ by 9% of the gap. Levels that aren't settled in r²SCAN are left out of this comparison, and the functionals may differ more on those. These results aren't independent: each hybrid starts from r²SCAN's structures and spins and tries no other charge, and r²SCAN takes HSE06's band edges.", "Across a series of dopants on Si's site in this crystal, r²SCAN, HSE06 and DD-RSH-CAM mostly agree on the trend of the levels that all three give as values. Among 17 dopants, 121 pairs of those levels have the same charges and lie at least 5% of the gap apart in some functional, and all three put 120 of these pairs in the same order. That leaves out any level that one of them doesn't settle, on which they may agree less. On whether a dopant can turn positive, negative, both or neither anywhere in the gap, they agree for 11 of the 12 whose stable charges all three give."]}, "run_times": {"this_property": ["Our DFT code, r²SCAN single point (14 atoms, 72 k-points): 5 s on 4 vCPUs (AMD EPYC).", "Our DFT code, HSE06 single point with band energies (14 atoms, 63 k-points, bands at 6 k-points): 34 s on 16 vCPUs (AMD EPYC).", "Our DFT code, r²SCAN single point with band energies (14 atoms, 160 k-points, bands at 4 k-points): 6 s on 4 vCPUs (AMD EPYC).", "Our DFT code, r²SCAN DFPT Γ-point phonons, permittivity and Born charges with their ground state (14 atoms, 72 k-points, further k-points of its own for the field's response): 18 s on 16 vCPUs (AMD EPYC).", "pydefect, finite-size charge corrections, 11 runs: 2 to 4 s each on 4 vCPUs (AMD EPYC), summing to 34 s.", "Its runs, timed or not, include those on the perfect crystal, and any on an element, but not those behind its hull of competing phases."]}}